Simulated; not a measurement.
{"formula": "Tl2U3WO12", "space_group": "P-1", "property": "Bader charges", "method": {"name": "r²SCAN+U (U = 1 eV on uranium and 3 eV on W), with Bader's analysis of the density", "program": "our DFT code", "known_error": "In our tests on over 100 crystals, our DFT code's and VASP's mean charges of an element differed by 0.01 e in the median, and by about 0.3 e at most, in perchlorates, where our DFT code's match a calculation with all the electrons."}, "notes": ["Sites are numbered by element in the order of the structure's list, and are given only where an element's atoms differ by 0.05 e or more.", "A Bader charge is not an oxidation state: in a salt it's usually smaller, and in an alloy it also counts how the atoms share the space.", "Our own script averages the atoms' charges, and gives any maximum of the density on a bond between two like atoms of a non-metal or metalloid to those atoms.", "The values leave out spin–orbit coupling.", "The remaining notes are on the crystal's structure and ground state.", "The ground state's moments on uranium are the spins alone, without the orbital moments that spin–orbit coupling brings. The real moments on uranium, and their order, may be quite different, or they may vanish.", "In our tests on UO₂, CeO₂ and CeF₃, the gap in r²SCAN+U was about 1 to 3 eV too narrow (against the measured gaps in Chen and Kaltsoyannis, J. Phys. Chem. C 126, 11426, 2022; Lukens et al., Chemical Science, 2023; and Itoh et al., Journal of Luminescence, 2009).", "With spin–orbit coupling a gap in r²SCAN+U is usually too narrow, so it needn't be nearer the real one than the gap without.", "r²SCAN+U can choose the wrong magnetic order, or give one to a crystal that really has none.", "With a U, an order of the d orbitals can distort a crystal far more than it really does."], "caution": "The crystal's structure or ground state is in some doubt; see the notes after the results.", "values": {"mean_charges_e": {"Tl": 0.83, "U": 2.96, "W": 3.26, "O": -1.15}, "charges_of_unlike_sites_e": {"U1": 2.9, "U2": 3.07, "U3": 2.91, "O1": -1.17, "O2": -1.11, "O3": -1.17, "O4": -1.19, "O5": -1.13, "O6": -1.14}, "mean_basin_volumes_Å3": {"Tl": 36.8, "U": 15.3, "W": 8.5, "O": 16.3}}, "structure": {"cell": {"a": 7.716, "b": 7.734, "c": 7.744, "alpha": 61.52, "beta": 61.14, "gamma": 62.12}, "sites": [["Tl", "2i", 0.1847, 0.6953, 0.4644], ["U", "1a", 0, 0, 0], ["U", "1e", 0.5, 0.5, 0], ["U", "1f", 0.5, 0, 0.5], ["W", "1d", 0.5, 0, 0], ["O", "2i", 0.1777, 0.0623, 0.6807], ["O", "2i", 0.1974, 0.675, 0.0765], ["O", "2i", 0.2117, 0.0476, 0.0655], ["O", "2i", 0.4431, 0.9404, 0.2898], ["O", "2i", 0.446, 0.3242, 0.3112], ["O", "2i", 0.4492, 0.2857, 0.9406]], "relaxed_in": "r²SCAN+U (U = 1 eV on uranium and 3 eV on W)", "starting_structure": "a calculated one from the Alexandria database"}, "ground_state": {"method": "r²SCAN+U", "program": "our DFT code", "energy_above_hull_meV_per_atom": 49, "magnetic_order": "antiferromagnetic"}, "notes_on_the_results": {"notes": ["The basins leave out 4% of the cell, where the density is under 0.001 electrons per bohr³.", "The remaining notes are on the crystal's structure and ground state.", "The crystal's relaxation began in space group R-3m with 18 atoms in the primitive cell, and didn't keep that symmetry.", "The ground state's band edges weren't searched for again with spin–orbit coupling, so its gap with that may be too wide."]}, "run_times": {"this_property": ["Our DFT code, r²SCAN+U single point with Bader charges (36 atoms, 72 k-points, spin-polarised): 7.6 min on 16 vCPUs (Intel Xeon)."]}}